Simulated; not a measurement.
{"formula": "Mg2SnGeN4", "space_group": "Pmn2_1", "property": "point defect", "of": {"defect": "O on N's site", "site": ["N", "2a", 0, 0.6693, 0.6445]}, "method": {"name": "HSE06 supercell at one k-point, with the atoms held where r²SCAN left them after a search in PBEsol, and corrected for its size", "program": "VASP 6.6.1, with our DFT code for the band gap and the permittivities, and pydefect 0.10.1 for the correction", "known_error": "Twenty donors' levels were 0.13 eV from measured ones on average, but the eight deeper than 0.1 eV were 0.3 off and the worst 1.2."}, "notes": ["Only the nearest neighbours are listed, so longer bonds may be left out.", "The remaining notes are on the crystal's structure and ground state.", "The gap in r²SCAN is typically 20 to 30% too narrow, by our tests."], "caution": "Some of these results are doubtful; see the notes after them.", "structure": {"cell": {"a": 6.532, "b": 5.856, "c": 5.329}, "sites": [["Mg", "4b", 0.249, 0.1658, 0], ["Sn", "2a", 0, 0.3462, 0.4962], ["Ge", "2a", 0, 0.6665, 0.9935], ["N", "2a", 0, 0.364, 0.1066], ["N", "2a", 0, 0.6693, 0.6445], ["N", "4b", 0.2337, 0.824, 0.1063]], "relaxed_in": "r²SCAN", "starting_structure": "a calculated one from the Alexandria database"}, "values": {"host_band_gap_eV": 2.73, "stable_charges": [1, 0], "transition_levels": [{"charges": "+1/0", "above_valence_band_eV": 2.7, "below_conduction_band_eV": 0.03, "kind": "shallow donor"}]}, "ground_state": {"method": "r²SCAN", "program": "our DFT code", "energy_above_hull_meV_per_atom": 19, "magnetic_order": "none"}, "notes_on_the_results": {"notes": ["Charges from +1 to −1 were calculated, in a supercell of 64 atoms whose images lie 10.3 Å apart. There, at one mean-value k-point, away from Γ, VASP relaxed 13 defect structures with PBEsol, and then, with r²SCAN, the best at each charge that the defect held. A relaxation stops, often at its first step in the second functional, once it is predicted to gain under 4 meV more in the first or 8 meV in the second, and that gain is counted. One that runs out of steps may have up to 50 meV left. The size correction (after Kumagai and Oba) uses a static permittivity of 7.9 to 9.9 by axis. Of three sites it is on the one that is lowest at a charge of +1, by 0.06 and 0.15 eV in PBEsol. Its other charges were started only there, and on another site its levels may differ.", "VASP then ran HSE06 on two of the defect's structures and on the perfect cell, with the atoms held. Those are the states that were stable in r²SCAN or might become so, and the hybrid hasn't tested any other charge. The valence-band top is the perfect cell's highest level, moved by r²SCAN's step from its k-point to the true top, and the gap of 2.7 eV is HSE06's by our DFT code. These values leave out spin–orbit coupling, which hardly changes the ground state's gap.", "As the Fermi level rises through the gap, the defect's charge goes from +1 to 0. (+1/0) is shallow: no deeper state of its electron was found, and a hydrogen-like model with a calculated band mass of 0.21 free-electron masses binds it by roughly 0.034 eV. No negative state was found to be stable in the gap.", "Counting from the valence-band top, the study from r²SCAN's energies, in the same gap, has (+1/0) shallow, about 0.034 eV from the conduction-band bottom by a hydrogen-like model.", "At a charge of +1, it has 1 Ge at 1.96 Å, 2 Mg at 2.07 Å and 1 Sn at 2.12 Å, where N had 1 Ge at 1.86 Å, 2 Mg at 2.05 Å and 1 Sn at 2.05 Å.", "In HSE06 some of the charge is in a band at a charge of 0, so that state is left out.", "These further numbers aren't settled. A state at a charge of 0 isn't counted, since some of the charge is in a band. If it is counted, then by HSE06's own states, at +1 and 0, (+1/0) lies 0.42 eV inside the conduction band. The energy of so spread an electron depends on the cell. At its one k-point, the perfect crystal's lowest empty level lies 0.92 eV above the conduction-band bottom, and the electron gains up to 0.16 eV by exchange with itself.", "A shallow level's depth isn't the hybrid's own, since the model takes its mass and permittivity from the study in r²SCAN. HSE06 often makes so wide a gap too narrow, by a few tenths of an eV or, in the widest, by over 2 eV, so levels may lie further from one edge or both than is given, and one just inside the true gap may be missed."]}, "run_times": {"this_property": ["Our DFT code, r²SCAN single point (16 atoms, 48 k-points): 11 s on 4 vCPUs (AMD EPYC).", "Our DFT code, HSE06 single point with band energies (16 atoms, 54 k-points, bands at 2 k-points): 1.7 min on 16 vCPUs (AMD EPYC).", "Our DFT code, r²SCAN single point with band energies (16 atoms, 108 k-points, bands at 4 k-points): 14 s on 4 vCPUs (AMD EPYC).", "Our DFT code, r²SCAN DFPT Γ-point phonons, permittivity and Born charges with their ground state (16 atoms, 72 k-points, further k-points of its own for the field's response): 74 s on 16 vCPUs (AMD EPYC).", "pydefect, finite-size charge corrections, 16 runs: 2 to 4 s each on 4 vCPUs (Intel Xeon), summing to 38 s.", "Its runs, timed or not, include those on the perfect crystal, and the semilocal search for the defect's structures."]}}